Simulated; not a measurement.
{"formula": "C14H12N2NiO2", "space_group": "P2_1/c", "property": "effective masses", "method": {"name": "r²SCAN+rVV10 without spin–orbit coupling or phonons, as the bare bands' conductivity masses, averaged over each edge's carriers at 300 K", "program": "The DFT code and BoltzTraP2 26.3.1"}, "notes": ["A carrier's mass is the harmonic mean over directions.", "The distance to the next band is the least at one k-point, among the states within 0.1 eV of the edge.", "A density-of-states mass gives the effective density of states at 300 K, and can lie under the conductivity mass where a band isn't parabolic.", "Values are capped at 50 mₑ. A heavier mass is only rough, and the interpolation's noise can make it far too light.", "Coordinates of k are in the reciprocal axes of the conventional cell."], "caution": "The crystal's structure or ground state is in some doubt; see the notes after the results.", "structure": {"cell": {"a": 12.601, "b": 5.769, "c": 7.835, "beta": 93.45}, "sites": [["N", "4e", 0.0864, 0.2508, 0.9786], ["H", "4e", 0.0548, 0.1165, 0.4063], ["H", "4e", 0.2223, 0.0553, 0.5153], ["H", "4e", 0.2197, 0.5805, 0.3221], ["H", "4e", 0.378, 0.1682, 0.6705], ["H", "4e", 0.4029, 0.6758, 0.4285], ["H", "4e", 0.4839, 0.0565, 0.3523], ["Ni", "2a", 0, 0, 0], ["C", "4e", 0.1826, 0.2179, 0.541], ["C", "4e", 0.1938, 0.6021, 0.6841], ["C", "4e", 0.2405, 0.1141, 0.1424], ["C", "4e", 0.256, 0.7571, 0.7881], ["C", "4e", 0.3451, 0.1654, 0.2039], ["C", "4e", 0.3582, 0.7014, 0.8471], ["C", "4e", 0.4041, 0.0115, 0.3051], ["O", "4e", 0.0975, 0.6643, 0.6341]], "relaxed_in": "r²SCAN+rVV10", "starting_structure": "a measured one from the Crystallography Open Database"}, "values": {"electron_mass_mₑ": 3.6, "electron_masses_by_direction_mₑ": {"along b": 2.4, "at 2° from the normal to the ab plane": 2.9, "at 2° from a": 14}, "electron_density_of_states_mass_mₑ": 3.2, "effective_density_of_conduction_states_at_300_K_per_cm3": 1.4e+20, "conduction_bottom_at": "Γ", "distance_to_the_next_conduction_band_eV": 0.06, "hole_mass_mₑ": 41, "hole_masses_by_direction_mₑ": {"along b": 25, "normal to the ab plane": 36, "along a": "over 50"}, "hole_density_of_states_mass_mₑ": 14, "effective_density_of_valence_states_at_300_K_per_cm3": 1.3e+21, "valence_top_at": "zone-boundary point k = (0.5, 0, 0)", "distance_to_the_next_valence_band_eV": 0.0}, "ground_state": {"method": "r²SCAN+rVV10", "program": "dft", "energy_above_hull_meV_per_atom": 174, "magnetic_order": "none"}, "notes_on_the_results": {"notes": ["The valence band comes within 0.02 eV of its top at Γ too.", "Holes, whose edge lies at the zone-boundary point k = (0.5, 0, 0): 25.0 mₑ along b, 36.0 normal to the ab plane and 200 along a, with a harmonic mean of 41.2. Their band comes within 0.02 eV of that edge at Γ, where the gap counts as direct. Their density-of-states mass, with all bands and valleys, is 14.2 mₑ. At the edge's own wavevector, the next band lies 0.07 eV lower. Among the states within 0.1 eV of the edge, that vertical distance falls to zero.", "The remaining notes are on the crystal's structure and ground state.", "Its volume ends 7% smaller than in the measured structure from which it began. The calculation leaves out thermal and zero-point expansion.", "In our tests on crystals of molecules, so narrow a gap in r²SCAN+rVV10 was typically 40 to 50% narrower than HSE06's."], "on_the_method": {"known_error": "We have no test on crystals of molecules or on bands as narrow as its electrons' and holes', whose masses depend strongly on the functional, and whose real carriers often hop as small polarons."}}, "run_times": {"this_property": ["r²SCAN+rVV10 single point with band energies, 5 runs (62 atoms, 18 k-points): from 15 s (bands at 17 k-points) to 63 s (bands at 320 k-points) on 16 vCPUs (Intel Xeon), summing to 3.6 min.", "BoltzTraP2, band interpolation and Boltzmann transport (62 atoms, 10 bands, 134 irreducible k-points): 7 s on 4 vCPUs (AMD EPYC).", "Together these used 58 vCPU-minutes."]}}